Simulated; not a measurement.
{"formula": "Ti4MoCo3", "space_group": "P4/mmm", "property": "magnetocrystalline anisotropy and orbital moments", "method": {"name": "r²SCAN with spin–orbit coupling, in the projected form, by second variation, summed by tetrahedra", "program": "dft", "known_error": "On 20 ferromagnetic metals in our tests, given their measured structures and orders, it had the measured easy direction for 16 and the anisotropy constant within a factor of two for 10, but another order can reverse its sign. r²SCAN has no unique form for spins that can tilt. On 60 random magnets with small cells, in the DFT code but with smearing, older PAW data and coarser k-meshes, the spin–orbit part in its multicollinear form, which we trust less, differed from the projected form's by a median of 21%, and had the other sign for 6. In the projected form, second variation came within 10% of self-consistent runs for 56 of the 58 of those that had both."}, "notes": ["The anisotropy is for 0 K, and includes the dipolar energy. We haven't tested the orbital moments against measurements.", "An element's sites are numbered as they come in the structure.", "The remaining notes are on the crystal's structure and ground state.", "r²SCAN puts the magnetic metals Cr, Fe and Co too low in energy beside many of their compounds, so one that has been made can seem unstable, most of all where that element is among its competing phases.", "r²SCAN can give a metal moments that are too large, or that the real one lacks, and can choose the wrong order."], "caution": "Some of these results are doubtful; see the notes after them.", "values": {"anisotropy_constant_MJ_per_m3": 0.068, "anisotropy_energy_meV_per_magnetic_atom": 0.016, "easy_axis": "c", "direction_is_clear_of_the_k_point_error": false, "spin_magnetisation_T": 0.22, "orbital_moments_μB": {"spins along c": {"Ti1": -0.009, "Ti2": -0.014, "Co1": 0.044, "Co2": 0.045}, "spins along a": {"Ti1": -0.011, "Ti2": -0.014, "Co1": 0.046, "Co2": 0.045}}}, "structure": {"cell": {"a": 3.033, "c": 12.147}, "sites": [["Ti", "2g", 0, 0, 0.1316], ["Ti", "2g", 0, 0, 0.3777], ["Mo", "1c", 0.5, 0.5, 0], ["Co", "1d", 0.5, 0.5, 0.5], ["Co", "2h", 0.5, 0.5, 0.2586]], "relaxed_in": "r²SCAN", "starting_structure": "a calculated one from the Alexandria database"}, "ground_state": {"method": "r²SCAN", "program": "dft", "energy_above_hull_meV_per_atom": 30, "magnetic_order": "ferromagnetic", "kind_of_order_is_decided_in_this_method": false}, "notes_on_the_results": {"notes": ["Spin–orbit coupling is added to the collinear state by second variation. In r²SCAN the spin moments within atomic spheres are Ti1 −0.20, Ti2 −0.37, Co1 1.46, Co2 1.33 μB. The magnetic atoms are taken to be those of Co1 and Co2.", "The easy axis comes out as c. Spins at right angles to it, along a, cost 0.0158 meV per magnetic atom more, so K = 0.068 MJ/m³, to within about 0.034 from the k-points and how they are summed. K is too near its error, so which direction is easier isn't settled.", "In meV per magnetic atom, the energy along a less that along c is made of +0.0151 from spin–orbit coupling in second variation with smearing, +0.0033 from removing the smearing and −0.0027 from the dipolar fields between the atoms (without a sample's shape). Half the change in each element's spin–orbit energy is Ti −0.0071, Mo +0.0223, Co −0.0014. That splits what two elements cause together equally between them, and would add up to the first part if second order were exact.", "Orbital moments are means over a site's atoms, projected on orthogonalised (Löwdin) atomic orbitals, in second variation, and positive where parallel to the atom's spin.", "The anisotropy field 2|K|/M would be 0.79 T and the hardness 1.35, but no field, magnetic hardness or energy product is given as a value, since K's sign isn't settled.", "The dipolar part is summed over the spin density of the run without spin–orbit coupling. It leaves out each atom's field on itself, taking an atom to be all the points that lie nearest to it. With touching spheres as the atoms, it would be −0.0025 meV per magnetic atom, in place of −0.0027.", "In its projected form, r²SCAN sees the spin density only along the direction that is being tested, so a tilt of the spins away from that direction has no exchange field.", "The finest k-mesh has 11,664 points. The directions' energies are summed on it by tetrahedra, which have no smearing but converge more slowly with the k-mesh. The density, the spin and orbital moments and the elements' shares have a Gaussian smearing of 0.1 eV. The PAW data and the cutoff, of 561 eV, are the defaults of the DFT code.", "The remaining notes are on the crystal's structure and ground state.", "The magnetic order is undecided, since the lowest states are too close to rank with confidence."]}, "run_times": {"this_property": ["r²SCAN single point (8 atoms, 432 k-points, spin-polarised): 69 s on 4 vCPUs (Intel Xeon).", "NumPy and SciPy, dipolar sum over the spin density: 10 s on 4 vCPUs (Intel Xeon).", "r²SCAN single point with force-theorem magnetic anisotropy, continued from the converged state, 2 runs (8 atoms, 432 k-points, spin-polarised): 8.1 min (3,456-point k-mesh for the non-self-consistent bands) and 16 min (11,664-point k-mesh for the non-self-consistent bands) on 4 vCPUs (Intel Xeon).", "Together these used 1.7 vCPU-hours."]}}